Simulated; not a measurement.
{"formula": "La2Pt3Zn6", "space_group": "P-62m", "property": "Bader charges", "method": {"name": "r²SCAN, with Bader's analysis of the density", "program": "our DFT code", "known_error": "In our tests on over 100 crystals, our DFT code's and VASP's mean charges of an element differed by 0.01 e in the median, and by about 0.3 e at most, in perchlorates, where our DFT code's match a calculation with all the electrons."}, "notes": ["Sites are numbered by element in the order of the structure's list, and are given only where an element's atoms differ by 0.05 e or more.", "A Bader charge is not an oxidation state: in a salt it's usually smaller, and in an alloy it also counts how the atoms share the space.", "Our own script averages the atoms' charges, and gives any maximum of the density on a bond between two like atoms of a non-metal or metalloid to those atoms.", "Electrons between the atoms, as in an electride, count as an atom's unless the density has a maximum there.", "The values leave out spin–orbit coupling."], "values": {"mean_charges_e": {"La": 1.65, "Pt": -1.38, "Zn": 0.14}, "charges_of_unlike_sites_e": {"Zn1": 0.05, "Zn2": 0.23}, "mean_basin_volumes_Å3": {"La": 20.9, "Pt": 25.4, "Zn": 15.3}}, "structure": {"cell": {"a": 7.766, "c": 4.02}, "sites": [["La", "2c", "1/3", "2/3", 0], ["Pt", "3g", 0.3915, 0, 0.5], ["Zn", "3f", 0.187, 0, 0], ["Zn", "3g", 0.7244, 0, 0.5]], "relaxed_in": "r²SCAN", "starting_structure": "a calculated one from the Alexandria database"}, "ground_state": {"method": "r²SCAN", "program": "our DFT code", "energy_above_hull_meV_per_atom": 55, "magnetic_order": "none"}, "run_times": {"this_property": ["Our DFT code, r²SCAN single point with Bader charges (11 atoms, 588 k-points): 52 s on 4 vCPUs (AMD EPYC)."]}}